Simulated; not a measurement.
{"formula": "Mg5Rh4Ir", "space_group": "P4/mmm", "property": "plasma frequency and Fermi velocity", "method": {"name": "r²SCAN", "program": "The DFT code and BoltzTraP2 26.3.1", "known_error": "In our tests on 28 metals, its plasma frequencies missed the measured ones by 13% in the median and were mostly too high, most of all in the magnets Fe and FeSn, at 1.7 and 2.6 times the measured."}, "notes": ["BoltzTraP2 interpolated the bands from 891 irreducible k-points. The sums over the Fermi surface are at 300 K, without spin–orbit coupling. The plasma frequency is Drude's, unscreened. All electrons are taken to have one mean free path λ, which isn't calculated. Correlations that make electrons heavier are left out."], "structure": {"cell": {"a": 3.089, "c": 15.463}, "sites": [["Mg", "1a", 0, 0, 0], ["Mg", "2g", 0, 0, 0.1999], ["Mg", "2g", 0, 0, 0.3997], ["Rh", "2h", 0.5, 0.5, 0.1003], ["Rh", "2h", 0.5, 0.5, 0.2996], ["Ir", "1d", 0.5, 0.5, 0.5]], "relaxed_in": "r²SCAN", "starting_structure": "a calculated one from the Alexandria database"}, "values": {"plasma_frequency_eV": 7.03, "rms_fermi_velocity_1e5_m_per_s": 7.59, "resistivity_times_mean_free_path_1e-16_ohm_m2": 7.91, "lowest_plasma_frequency_eV": 6.52, "highest_plasma_frequency_eV": 7.27, "resistivity_times_mean_free_path_along_best_axis_1e-16_ohm_m2": 7.27, "resistivity_times_mean_free_path_along_worst_axis_1e-16_ohm_m2": 9.57}, "ground_state": {"method": "r²SCAN", "program": "dft", "energy_above_hull_meV_per_atom": 20, "magnetic_order": "none"}, "notes_on_the_results": {"notes": ["The plasma frequency is 7.27 eV in the ab plane and 6.52 along c, with a root mean square of 7.03. On their own k-mesh, these sums have 0.48 states per eV and atom at the Fermi level.", "The resistivity times λ is 7.27 × 10⁻¹⁶ Ω m² in the ab plane and 9.57 along c, with a harmonic mean of 7.91."]}, "run_times": {"this_property": ["r²SCAN single point with band energies (10 atoms, 324 k-points, bands at 63 k-points): 13 s on 4 vCPUs (AMD EPYC).", "r²SCAN single point with band energies, 6 runs (10 atoms, 324 k-points): from 8 s (bands at 144 k-points) to 16 s (bands at 320 k-points) on 16 vCPUs (AMD EPYC), summing to 77 s.", "BoltzTraP2, band interpolation and Boltzmann transport, 4 runs (10 atoms, 12 bands): from 19 s (144 irreducible k-points) to 25 s (891 irreducible k-points) on 4 vCPUs (AMD EPYC), summing to 87 s.", "Together these used 27 vCPU-minutes."]}}